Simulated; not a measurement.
{"material": "YIn₃ on Si(001)", "family": "metallic compounds on silicon and germanium", "design": {"semiconductor": "Si", "face": "(001)", "contact": "YIn3"}, "name": "YIn₃ on Si(001)", "semiconductor": "Si", "semiconductor_face": "(001)", "contact": "YIn3", "contact_structure": "relaxed from COD 1539399", "contact_space_group": "Pm-3m", "spin": "none, so any magnetic order is left out", "terminating_element": null, "segregated_element": null, "method": "Periodic cells of alternating semiconductor and contact, each with two interfaces and its own orientation of the contact, which takes the strain. The learned potential PET-MAD chose each cell's endings and arrangement. Our DFT code then relaxed all but the semiconductor's middle in r²SCAN (PAW, 480 eV). A barrier joins r²SCAN's Fermi level to the bulk's HSE06 band edges through the electrostatic potential in that middle, with spin–orbit coupling in the valence edge. It and the interface energy are means of the cell's two interfaces. The interface energy is against the bulk semiconductor and the strained contact, whose strain energy is the learned potential's, at the chemical potentials given, and against the pure element for any added atoms. A relaxation has settled once its forces are under 0.12 eV/Å and the next step promises under 0.03 eV, or once they are under 0.35 eV/Å and two steps have gained under 0.03 eV.", "check_against_measurements": {"summary": "This method failed its comparison with measurements on such contacts. Against published barriers of 12 compound contacts on Si and Ge, half of them sputtered nitrides and most with one reading, it was 0.30 eV off (root mean square). The difference between two contacts was 0.36 eV off, which is worse than the 0.26 eV of predicting none, and had the right sign in only 7 of 18 pairs that differ by 0.2 eV or more. Three of the nitrides, including the worst miss, had an amorphous layer at the interface, which the calculation lacks, but it fails without them too. SiGe and interface energies are unchecked. So these values are this method's, and aren't known to be a real contact's.", "properties": {}}, "notes": ["every interface is clean and at 0 K; the search lets the outer 3 to 4 Å of each crystal mix, which for a reactive metal can take up most or all of the contact, as that may be only 11 Å thick", "the search is short and can miss the lowest arrangement, and the barriers have no image lowering or band bending", "the k-mesh is shifted to leave out the zone's centre, so states at a band's very edge aren't sampled; a negative barrier means that the Fermi level lies in the band, and its size is rough", "VASP supplied the band edges' small steps from the k-mesh to the true extrema, and the spin–orbit shift"], "caution": "Some of these results are doubtful; see the notes after them.", "electron_barrier_eV": 0.22, "hole_barrier_eV": 0.9, "hse06_band_gap_eV": 1.12, "interface_energy_J_per_m2": 0.69, "values_are": "means over the cells", "cells_without_a_result": 0, "barrier_standard_error_eV": 0.1, "barrier_standard_error_is": "from the 0.14 eV by which such a contact's cells usually scatter", "chemical_potentials_against_the_elements_eV": {"Si": 0.0, "Y": -1.08, "In": -0.36}, "cells": [{"contact_face": "(110)", "contact_strains_percent": [2.1, -3.7], "area_angstrom2": 88.8, "formula": "In39Si102Y19", "electron_barrier_eV": 0.18, "hole_barrier_eV": 0.93, "interface_energy_J_per_m2": 0.71, "k_mesh": [4, 2, 1], "largest_force_eV_per_angstrom": 0.059, "relaxation_settled": true, "thickest_mixed_layer_angstrom": 0.0, "contact_atoms": 58, "contact_atoms_over_3.6_angstrom_from_the_semiconductors": 42, "structure_from_the_learned_potential": {"lattice_angstrom": [[7.693, 0.0, 0.0], [0.0, 11.539, 0.0], [2.41, 3.778, 39.489]], "species": ["Y", "In", "In", "In", "Y", "Y", "In", "In", "In", "In", "In", "In", "In", "In", "Y", "In", "Y", "Y", "Y", "Y", "Si", "Si", "Si", "Si", "Si", "Si", "Si", "Si", "Si", "Si", "Si", "Si", "Si", "Si", "Si", "Si", "Si", "Si", "Si", "Si", "Si", "Si", "Si", "Si", "Si", "Si", "Si", "Si", "Si", "Si", "Si", "Si", "Si", "Si", "Si", "Si", "Si", "Si", "Si", "Si", "Si", "Si", "Si", "Si", "Si", "Si", "Si", "Si", "Si", "Si", "Si", "Si", "Si", "Si", "Si", "Si", "Si", "Si", "Si", "Si", "Si", "Si", "Si", "Si", "Si", "Si", "Si", "Si", "Si", "Si", "Si", "Si", "Si", "Si", "Si", "Si", "Si", "Si", "Si", "Si", "Si", "Si", "Si", "Si", "Si", "Si", "Si", "Si", "Si", "Si", "Si", "Si", "Si", "Si", "Si", "Si", "Si", "Si", "Si", "Si", "Si", "Si", "Y", "Y", "Y", "Y", "In", "Y", "In", "In", "In", "In", "In", "In", "In", "In", "Y", "Y", "In", "In", "Y", "In", "In", "In", "In", "In", "In", "In", "In", "In", "In", "Y", "Y", "Y", "In", "In", "In", "In", "In", "In"], "cartesian_positions_angstrom": [[3.847, 7.697, -17.22], [3.855, 1.922, -17.04], [6.389, 9.563, -17.045], [1.311, 5.83, -17.038], [6.426, 3.87, -17.018], [1.284, 11.517, -17.011], [6.265, 0.782, -15.534], [1.436, 3.068, -15.536], [1.22, 8.664, -15.404], [6.475, 6.722, -15.404], [3.778, 10.561, -15.34], [3.925, 4.827, -15.336], [3.85, 7.696, -14.135], [6.802, 3.176, -13.71], [3.852, 1.928, -13.671], [0.898, 0.683, -13.71], [6.332, 9.538, -13.63], [1.372, 5.849, -13.624], [2.104, 9.78, -12.425], [5.595, 5.616, -12.418], [7.702, 7.697, -11.688], [3.134, 3.888, -11.585], [4.564, 11.506, -11.585], [3.85, 7.697, -11.546], [7.092, 11.524, -11.472], [0.606, 3.87, -11.468], [3.853, 1.927, -10.312], [0.034, 5.838, -10.204], [7.668, 9.557, -10.206], [7.696, 1.928, -10.224], [3.992, 9.638, -10.177], [3.706, 5.757, -10.175], [5.733, 5.745, -8.894], [1.965, 9.648, -8.893], [5.759, 2.034, -8.887], [1.943, 1.826, -8.89], [5.828, 9.595, -8.748], [1.871, 5.801, -8.746], [5.778, 0.065, -7.514], [1.919, 3.79, -7.512], [5.768, 7.651, -7.472], [5.763, 3.876, -7.468], [1.934, 11.521, -7.47], [1.929, 7.742, -7.471], [3.864, 0.0, -6.126], [3.834, 3.847, -6.125], [3.849, 7.694, -6.113], [-0.001, 0.006, -6.127], [0.004, 3.842, -6.127], [0.001, 7.694, -6.117], [3.846, 1.923, -4.76], [3.846, 5.77, -4.76], [3.846, 9.616, -4.76], [0.0, 1.923, -4.76], [0.0, 5.77, -4.76], [0.0, 9.616, -4.76], [5.77, 9.616, -3.4], [5.77, 1.923, -3.4], [5.77, 5.77, -3.4], [1.923, 9.616, -3.4], [1.923, 1.923, -3.4], [1.923, 5.77, -3.4], [5.77, 11.539, -2.04], [5.77, 3.846, -2.04], [5.77, 7.693, -2.04], [1.923, 11.539, -2.04], [1.923, 3.846, -2.04], [1.923, 7.693, -2.04], [0.0, 7.693, -0.68], [0.0, 0.0, -0.68], [0.0, 3.846, -0.68], [3.846, 7.693, -0.68], [3.846, 0.0, -0.68], [3.846, 3.846, -0.68], [0.0, 9.616, 0.68], [0.0, 1.923, 0.68], [0.0, 5.77, 0.68], [3.846, 9.616, 0.68], [3.846, 1.923, 0.68], [3.846, 5.77, 0.68], [1.923, 5.77, 2.04], [1.923, 9.616, 2.04], [1.923, 1.923, 2.04], [5.77, 5.77, 2.04], [5.77, 9.616, 2.04], [5.77, 1.923, 2.04], [1.923, 7.693, 3.4], [1.923, 11.539, 3.4], [1.923, 3.846, 3.4], [5.77, 7.693, 3.4], [5.77, 11.539, 3.4], [5.77, 3.846, 3.4], [3.846, 3.846, 4.76], [3.846, 7.693, 4.76], [3.846, 0.0, 4.76], [0.0, 3.846, 4.76], [0.0, 7.693, 4.76], [0.0, 0.0, 4.76], [3.85, 5.774, 6.168], [3.839, 9.616, 6.055], [3.831, 1.92, 6.168], [7.7, 5.778, 6.145], [7.69, 9.616, 6.038], [7.693, 1.913, 6.165], [5.775, 9.573, 7.342], [1.906, 9.682, 7.344], [5.795, 5.779, 7.532], [5.762, 1.879, 7.551], [1.912, 5.782, 7.552], [1.911, 1.899, 7.57], [1.945, 7.858, 8.758], [5.748, 11.366, 8.798], [5.81, 7.775, 8.834], [5.873, 3.85, 8.9], [1.907, 11.444, 8.882], [1.83, 3.831, 8.942], [0.043, 8.393, 10.155], [3.891, 8.274, 10.13], [7.66, 10.917, 10.178], [3.809, 10.872, 10.16], [3.884, 3.972, 10.198], [7.647, 3.856, 10.492], [2.023, 6.029, 10.999], [5.462, 1.648, 11.102], [5.836, 6.227, 11.526], [1.141, 1.79, 12.388], [6.595, 10.892, 12.741], [3.693, 9.578, 12.733], [0.814, 8.083, 12.805], [3.695, 3.837, 12.806], [0.96, 4.843, 13.964], [3.666, 6.572, 14.076], [6.3, 2.921, 14.066], [3.738, 0.985, 14.108], [6.108, 8.344, 14.348], [1.27, 10.668, 14.392], [6.235, 11.52, 15.856], [1.17, 7.594, 15.929], [1.115, 1.959, 15.781], [6.265, 5.623, 15.81], [3.681, 3.788, 15.977], [3.714, 9.551, 15.938], [1.102, 4.749, 17.476], [3.651, 0.888, 17.459], [6.289, 8.577, 17.53], [3.744, 6.67, 17.474], [6.262, 2.819, 17.492], [1.112, 10.535, 17.504], [1.143, 7.621, 19.183], [3.691, 3.785, 19.199], [6.252, 11.483, 19.093], [6.264, 5.696, 19.174], [1.118, 1.868, 19.136], [3.711, 9.549, 19.164], [6.269, 2.844, 20.825], [1.15, 10.496, 20.786], [3.685, 6.661, 20.797], [1.143, 4.738, 20.799], [3.66, 0.917, 20.772], [6.25, 8.554, 20.841]]}, "structure_relaxed_in_r2scan": {"lattice_angstrom": [[7.693, 0.0, 0.0], [0.0, 11.539, 0.0], [2.408, 3.784, 39.52]], "species": ["Y", "In", "In", "In", "Y", "Y", "In", "In", "In", "In", "In", "In", "In", "In", "Y", "In", "Y", "Y", "Y", "Y", "Si", "Si", "Si", "Si", "Si", "Si", "Si", "Si", "Si", "Si", "Si", "Si", "Si", "Si", "Si", "Si", "Si", "Si", "Si", "Si", "Si", "Si", "Si", "Si", "Si", "Si", "Si", "Si", "Si", "Si", "Si", "Si", "Si", "Si", "Si", "Si", "Si", "Si", "Si", "Si", "Si", "Si", "Si", "Si", "Si", "Si", "Si", "Si", "Si", "Si", "Si", "Si", "Si", "Si", "Si", "Si", "Si", "Si", "Si", "Si", "Si", "Si", "Si", "Si", "Si", "Si", "Si", "Si", "Si", "Si", "Si", "Si", "Si", "Si", "Si", "Si", "Si", "Si", "Si", "Si", "Si", "Si", "Si", "Si", "Si", "Si", "Si", "Si", "Si", "Si", "Si", "Si", "Si", "Si", "Si", "Si", "Si", "Si", "Si", "Si", "Si", "Si", "Y", "Y", "Y", "Y", "In", "Y", "In", "In", "In", "In", "In", "In", "In", "In", "Y", "Y", "In", "In", "Y", "In", "In", "In", "In", "In", "In", "In", "In", "In", "In", "Y", "Y", "Y", "In", "In", "In", "In", "In", "In"], "cartesian_positions_angstrom": [[3.84, 7.702, -17.177], [3.853, 1.926, -17.054], [6.391, 9.576, -17.047], [1.305, 5.821, -17.036], [6.413, 3.867, -17.031], [1.289, 11.53, -17.02], [6.291, 0.801, -15.522], [1.409, 3.056, -15.525], [1.2, 8.696, -15.398], [6.494, 6.7, -15.394], [3.797, 10.569, -15.369], [3.902, 4.815, -15.35], [3.847, 7.689, -14.105], [6.792, 3.174, -13.692], [3.853, 1.922, -13.707], [0.905, 0.677, -13.698], [6.327, 9.523, -13.663], [1.364, 5.874, -13.66], [2.087, 9.754, -12.392], [5.61, 5.629, -12.388], [7.695, 7.695, -11.703], [3.102, 3.861, -11.586], [4.599, 11.521, -11.586], [3.854, 7.693, -11.522], [7.085, 11.505, -11.468], [0.62, 3.88, -11.47], [3.852, 1.923, -10.315], [0.042, 5.842, -10.205], [7.656, 9.544, -10.202], [7.697, 1.923, -10.244], [3.996, 9.659, -10.183], [3.703, 5.725, -10.182], [5.736, 5.738, -8.89], [1.963, 9.648, -8.89], [5.758, 2.019, -8.895], [1.944, 1.827, -8.896], [5.824, 9.592, -8.75], [1.873, 5.795, -8.751], [5.778, 0.06, -7.519], [1.918, 3.786, -7.52], [5.76, 7.644, -7.474], [5.763, 3.865, -7.471], [1.934, 11.521, -7.471], [1.937, 7.742, -7.474], [3.865, 0.001, -6.128], [3.831, 3.846, -6.129], [3.848, 7.693, -6.108], [-0.003, 0.004, -6.129], [0.006, 3.842, -6.129], [0.001, 7.693, -6.122], [3.846, 1.923, -4.76], [3.846, 5.77, -4.76], [3.846, 9.616, -4.76], [0.0, 1.923, -4.76], [0.0, 5.77, -4.76], [0.0, 9.616, -4.76], [5.77, 9.616, -3.4], [5.77, 1.923, -3.4], [5.77, 5.77, -3.4], [1.923, 9.616, -3.4], [1.923, 1.923, -3.4], [1.923, 5.77, -3.4], [5.77, 11.539, -2.04], [5.77, 3.846, -2.04], [5.77, 7.693, -2.04], [1.923, 11.539, -2.04], [1.923, 3.846, -2.04], [1.923, 7.693, -2.04], [0.0, 7.693, -0.68], [0.0, 0.0, -0.68], [0.0, 3.846, -0.68], [3.846, 7.693, -0.68], [3.846, 0.0, -0.68], [3.846, 3.846, -0.68], [0.0, 9.616, 0.68], [0.0, 1.923, 0.68], [0.0, 5.77, 0.68], [3.846, 9.616, 0.68], [3.846, 1.923, 0.68], [3.846, 5.77, 0.68], [1.923, 5.77, 2.04], [1.923, 9.616, 2.04], [1.923, 1.923, 2.04], [5.77, 5.77, 2.04], [5.77, 9.616, 2.04], [5.77, 1.923, 2.04], [1.923, 7.693, 3.4], [1.923, 11.539, 3.4], [1.923, 3.846, 3.4], [5.77, 7.693, 3.4], [5.77, 11.539, 3.4], [5.77, 3.846, 3.4], [3.846, 3.846, 4.76], [3.846, 7.693, 4.76], [3.846, 0.0, 4.76], [0.0, 3.846, 4.76], [0.0, 7.693, 4.76], [0.0, 0.0, 4.76], [3.847, 5.774, 6.164], [3.836, 9.615, 6.057], [3.833, 1.919, 6.172], [7.701, 5.779, 6.137], [7.691, 9.613, 6.038], [7.701, 1.914, 6.169], [5.775, 9.576, 7.342], [1.903, 9.678, 7.353], [5.795, 5.77, 7.523], [5.767, 1.892, 7.543], [1.91, 5.775, 7.542], [1.918, 1.903, 7.585], [1.928, 7.84, 8.764], [5.769, 11.378, 8.789], [5.791, 7.774, 8.816], [5.884, 3.854, 8.919], [1.915, 11.439, 8.885], [1.832, 3.847, 8.955], [0.023, 8.394, 10.159], [3.868, 8.304, 10.13], [7.669, 10.902, 10.188], [3.835, 10.815, 10.132], [3.889, 4.004, 10.202], [7.656, 3.872, 10.512], [2.004, 6.063, 11.088], [5.421, 1.604, 11.141], [5.811, 6.283, 11.572], [1.107, 1.827, 12.492], [6.592, 10.871, 12.739], [3.717, 9.606, 12.765], [0.863, 8.215, 12.782], [3.685, 3.818, 12.802], [0.956, 4.818, 14.03], [3.67, 6.582, 14.114], [6.296, 2.924, 14.081], [3.741, 0.984, 14.14], [6.133, 8.345, 14.355], [1.271, 10.7, 14.418], [6.248, 11.507, 15.886], [1.148, 7.583, 15.916], [1.136, 1.943, 15.813], [6.25, 5.636, 15.854], [3.695, 3.781, 15.976], [3.713, 9.536, 15.952], [1.112, 4.742, 17.499], [3.668, 0.899, 17.487], [6.279, 8.565, 17.561], [3.728, 6.642, 17.498], [6.255, 2.826, 17.522], [1.105, 10.527, 17.532], [1.134, 7.619, 19.184], [3.695, 3.786, 19.209], [6.251, 11.489, 19.137], [6.264, 5.693, 19.208], [1.127, 1.866, 19.15], [3.69, 9.55, 19.164], [6.261, 2.83, 20.823], [1.142, 10.522, 20.822], [3.68, 6.676, 20.818], [1.153, 4.728, 20.821], [3.676, 0.909, 20.799], [6.253, 8.583, 20.845]]}}, {"contact_face": "(100)", "contact_strains_percent": [-6.8, -6.8], "area_angstrom2": 74.0, "formula": "In34Si90Y17", "electron_barrier_eV": 0.25, "hole_barrier_eV": 0.87, "interface_energy_J_per_m2": 0.68, "k_mesh": [4, 4, 1], "largest_force_eV_per_angstrom": 0.079, "relaxation_settled": true, "thickest_mixed_layer_angstrom": 1.7, "contact_atoms": 51, "contact_atoms_over_3.6_angstrom_from_the_semiconductors": 40, "structure_from_the_learned_potential": {"lattice_angstrom": [[3.846, 7.693, 0.0], [-7.693, 3.846, 0.0], [4.048, 1.054, 41.183]], "species": ["In", "In", "In", "In", "In", "In", "In", "In", "In", "Y", "Y", "Y", "Y", "Si", "Si", "Si", "Si", "Si", "Y", "Si", "Si", "Si", "Si", "Si", "Si", "Si", "Si", "Si", "Si", "Si", "Si", "Si", "Si", "Si", "Si", "Si", "Si", "Si", "Si", "Si", "Si", "Si", "Si", "Si", "Si", "Si", "Si", "Si", "Si", "Si", "Si", "Si", "Si", "Si", "Si", "Si", "Si", "Si", "Si", "Si", "Si", "Si", "Si", "Si", "Si", "Si", "Si", "Si", "Si", "Si", "Si", "Si", "Si", "Si", "Si", "Si", "Si", "Si", "Si", "Si", "Si", "Si", "Si", "Si", "Si", "Si", "Si", "Si", "Si", "Si", "Si", "Si", "Si", "Si", "Si", "Si", "Si", "Si", "Si", "Si", "Si", "Si", "Si", "Si", "Y", "Y", "Y", "Y", "In", "In", "In", "In", "In", "In", "In", "In", "In", "Y", "Y", "Y", "Y", "In", "In", "In", "In", "In", "In", "In", "In", "In", "In", "In", "In", "Y", "Y", "Y", "Y", "In", "In", "In", "In"], "cartesian_positions_angstrom": [[0.634, 7.42, -14.502], [-0.323, 0.695, -14.422], [-1.189, 3.507, -14.435], [-4.068, 2.545, -14.389], [1.635, 4.454, -14.383], [-2.186, 6.414, -14.359], [-3.192, 9.226, -14.323], [-5.037, 5.532, -14.304], [-6.039, 3.59, -12.184], [2.281, 6.451, -12.101], [-2.831, 4.416, -11.922], [-1.154, 8.179, -11.827], [0.657, 2.753, -11.706], [-2.057, 1.541, -11.17], [-0.103, 5.56, -10.583], [-3.826, 6.457, -10.189], [-3.845, 8.829, -10.166], [-3.926, 2.586, -10.044], [-0.036, 0.081, -9.468], [1.724, 5.639, -8.995], [-1.847, 5.79, -8.964], [-5.754, 5.904, -8.947], [-1.922, 9.469, -8.845], [-2.046, 1.977, -8.77], [-5.676, 3.876, -7.54], [-1.883, 3.914, -7.508], [1.826, 7.633, -7.495], [1.88, 3.841, -7.455], [-1.881, 7.615, -7.45], [-0.009, 7.677, -6.073], [-3.798, 3.853, -6.132], [-3.853, 7.696, -6.14], [-7.689, 3.844, -6.169], [-0.013, 3.857, -6.096], [0.0, 9.616, -4.76], [-3.846, 5.77, -4.76], [-3.846, 9.616, -4.76], [0.0, 1.923, -4.76], [0.0, 5.77, -4.76], [1.923, 5.77, -3.4], [-1.923, 1.923, -3.4], [-1.923, 5.77, -3.4], [-1.923, 9.616, -3.4], [-5.77, 5.77, -3.4], [1.923, 7.693, -2.04], [-1.923, 3.846, -2.04], [-1.923, 7.693, -2.04], [-5.77, 3.846, -2.04], [-5.77, 7.693, -2.04], [-3.846, 7.693, -0.68], [-7.693, 3.846, -0.68], [0.0, 3.846, -0.68], [0.0, 7.693, -0.68], [-3.846, 3.846, -0.68], [-3.846, 9.616, 0.68], [0.0, 1.923, 0.68], [0.0, 5.77, 0.68], [0.0, 9.616, 0.68], [-3.846, 5.77, 0.68], [-1.923, 5.77, 2.04], [-1.923, 9.616, 2.04], [-5.77, 5.77, 2.04], [1.923, 5.77, 2.04], [-1.923, 1.923, 2.04], [-1.923, 7.693, 3.4], [-5.77, 3.846, 3.4], [-5.77, 7.693, 3.4], [1.923, 7.693, 3.4], [-1.923, 3.846, 3.4], [0.0, 3.846, 4.76], [0.0, 7.693, 4.76], [-3.846, 3.846, 4.76], [-3.846, 7.693, 4.76], [-3.846, 11.539, 4.76], [0.007, 5.77, 6.123], [-0.009, 9.615, 6.126], [-3.842, 5.768, 6.116], [-3.848, 9.619, 6.12], [-0.013, 1.921, 6.12], [-5.773, 5.76, 7.461], [-1.918, 5.771, 7.479], [1.931, 5.779, 7.489], [-1.934, 9.617, 7.491], [-1.936, 1.901, 7.491], [-5.732, 7.679, 8.811], [-1.933, 3.84, 8.824], [-5.807, 3.857, 8.842], [-1.916, 7.692, 8.85], [1.899, 7.682, 8.889], [0.03, 3.848, 10.119], [-3.875, 3.852, 10.159], [-3.827, 7.649, 10.199], [-0.022, 0.017, 10.245], [-0.029, 7.675, 10.261], [0.002, 2.01, 11.558], [-3.824, 9.565, 11.552], [-3.854, 1.975, 11.559], [-0.008, 5.686, 11.567], [-3.782, 5.725, 11.583], [-5.75, 5.753, 12.94], [1.929, 5.811, 12.915], [-1.91, 2.383, 12.975], [-1.949, 9.532, 12.991], [-1.85, 5.227, 13.022], [-0.085, 0.068, 13.933], [0.163, 7.819, 13.998], [-3.387, 7.363, 14.309], [-4.195, 3.825, 14.339], [1.08, 3.876, 14.524], [-2.034, 9.435, 16.561], [1.939, 7.415, 16.72], [-1.007, 6.568, 16.765], [-2.968, 2.473, 16.866], [-6.709, 4.611, 16.869], [-0.294, 3.613, 16.95], [-3.805, 5.513, 16.962], [-4.896, 8.411, 16.917], [-1.042, 1.704, 19.411], [-4.884, 3.603, 19.425], [0.88, 5.543, 19.377], [-2.956, 7.488, 19.418], [-2.023, 4.599, 19.438], [-5.843, 6.508, 19.293], [-0.088, 8.415, 19.174], [-3.913, 10.371, 19.192], [-0.06, 3.621, 21.845], [-3.949, 5.555, 21.848], [1.816, 7.478, 21.786], [-1.972, 9.381, 21.81], [-2.956, 2.685, 21.859], [-6.827, 4.545, 21.81], [-1.047, 6.479, 21.849], [-4.871, 8.477, 21.802], [-1.053, 1.709, 24.23], [-4.881, 3.617, 24.27], [0.878, 5.552, 24.264], [-2.95, 7.466, 24.224], [-1.999, 4.588, 24.576], [-5.847, 6.514, 24.234], [-0.077, 8.431, 24.355], [-3.93, 10.352, 24.378]]}, "structure_relaxed_in_r2scan": {"lattice_angstrom": [[3.846, 7.693, 0.0], [-7.693, 3.846, 0.0], [4.072, 1.036, 41.19]], "species": ["In", "In", "In", "In", "In", "In", "In", "In", "In", "Y", "Y", "Y", "Y", "Si", "Si", "Si", "Si", "Si", "Y", "Si", "Si", "Si", "Si", "Si", "Si", "Si", "Si", "Si", "Si", "Si", "Si", "Si", "Si", "Si", "Si", "Si", "Si", "Si", "Si", "Si", "Si", "Si", "Si", "Si", "Si", "Si", "Si", "Si", "Si", "Si", "Si", "Si", "Si", "Si", "Si", "Si", "Si", "Si", "Si", "Si", "Si", "Si", "Si", "Si", "Si", "Si", "Si", "Si", "Si", "Si", "Si", "Si", "Si", "Si", "Si", "Si", "Si", "Si", "Si", "Si", "Si", "Si", "Si", "Si", "Si", "Si", "Si", "Si", "Si", "Si", "Si", "Si", "Si", "Si", "Si", "Si", "Si", "Si", "Si", "Si", "Si", "Si", "Si", "Si", "Y", "Y", "Y", "Y", "In", "In", "In", "In", "In", "In", "In", "In", "In", "Y", "Y", "Y", "Y", "In", "In", "In", "In", "In", "In", "In", "In", "In", "In", "In", "In", "Y", "Y", "Y", "Y", "In", "In", "In", "In"], "cartesian_positions_angstrom": [[0.622, 7.435, -14.467], [-0.325, 0.685, -14.472], [-1.211, 3.491, -14.454], [-4.109, 2.555, -14.432], [1.624, 4.44, -14.353], [-2.206, 6.42, -14.348], [-3.182, 9.258, -14.386], [-5.06, 5.51, -14.35], [-6.052, 3.603, -12.222], [2.32, 6.423, -12.119], [-2.863, 4.395, -11.957], [-1.178, 8.139, -11.842], [0.616, 2.742, -11.752], [-2.07, 1.518, -11.148], [-0.09, 5.528, -10.568], [-3.816, 6.455, -10.197], [-3.828, 8.823, -10.089], [-3.93, 2.592, -10.059], [-0.031, 0.082, -9.486], [1.719, 5.665, -8.965], [-1.847, 5.791, -8.96], [-5.771, 5.912, -8.966], [-1.911, 9.494, -8.801], [-2.088, 1.935, -8.752], [-5.676, 3.903, -7.522], [-1.88, 3.899, -7.52], [1.828, 7.615, -7.457], [1.888, 3.848, -7.466], [-1.875, 7.613, -7.449], [-0.017, 7.68, -6.061], [-3.788, 3.852, -6.132], [-3.85, 7.694, -6.138], [-7.684, 3.848, -6.159], [-0.007, 3.856, -6.103], [0.0, 9.616, -4.76], [-3.846, 5.77, -4.76], [-3.846, 9.616, -4.76], [0.0, 1.923, -4.76], [0.0, 5.77, -4.76], [1.923, 5.77, -3.4], [-1.923, 1.923, -3.4], [-1.923, 5.77, -3.4], [-1.923, 9.616, -3.4], [-5.77, 5.77, -3.4], [1.923, 7.693, -2.04], [-1.923, 3.846, -2.04], [-1.923, 7.693, -2.04], [-5.77, 3.846, -2.04], [-5.77, 7.693, -2.04], [-3.846, 7.693, -0.68], [-7.693, 3.846, -0.68], [0.0, 3.846, -0.68], [0.0, 7.693, -0.68], [-3.846, 3.846, -0.68], [-3.846, 9.616, 0.68], [0.0, 1.923, 0.68], [0.0, 5.77, 0.68], [0.0, 9.616, 0.68], [-3.846, 5.77, 0.68], [-1.923, 5.77, 2.04], [-1.923, 9.616, 2.04], [-5.77, 5.77, 2.04], [1.923, 5.77, 2.04], [-1.923, 1.923, 2.04], [-1.923, 7.693, 3.4], [-5.77, 3.846, 3.4], [-5.77, 7.693, 3.4], [1.923, 7.693, 3.4], [-1.923, 3.846, 3.4], [0.0, 3.846, 4.76], [0.0, 7.693, 4.76], [-3.846, 3.846, 4.76], [-3.846, 7.693, 4.76], [-3.846, 11.539, 4.76], [0.005, 5.771, 6.122], [-0.013, 9.617, 6.126], [-3.844, 5.768, 6.115], [-3.853, 9.619, 6.118], [-0.016, 1.921, 6.117], [-5.779, 5.766, 7.454], [-1.92, 5.776, 7.477], [1.927, 5.779, 7.489], [-1.944, 9.622, 7.487], [-1.938, 1.906, 7.491], [-5.744, 7.679, 8.811], [-1.93, 3.845, 8.825], [-5.818, 3.865, 8.834], [-1.924, 7.699, 8.847], [1.89, 7.685, 8.888], [0.027, 3.857, 10.137], [-3.881, 3.864, 10.143], [-3.839, 7.648, 10.197], [-0.032, 0.026, 10.244], [-0.041, 7.681, 10.262], [0.015, 2.018, 11.58], [-3.85, 9.578, 11.539], [-3.857, 1.994, 11.544], [-0.027, 5.7, 11.587], [-3.789, 5.717, 11.575], [-5.725, 5.739, 12.961], [1.917, 5.877, 12.914], [-1.919, 2.462, 12.97], [-1.956, 9.545, 12.944], [-1.882, 5.177, 13.013], [-0.071, 0.093, 13.966], [0.192, 7.881, 14.053], [-3.376, 7.366, 14.346], [-4.211, 3.802, 14.389], [1.117, 3.901, 14.494], [-2.025, 9.412, 16.562], [1.943, 7.411, 16.73], [-1.007, 6.528, 16.732], [-2.97, 2.5, 16.912], [-6.683, 4.617, 16.888], [-0.264, 3.594, 16.909], [-3.791, 5.506, 17.003], [-4.892, 8.383, 16.949], [-1.018, 1.708, 19.42], [-4.882, 3.591, 19.467], [0.876, 5.54, 19.396], [-2.923, 7.486, 19.457], [-2.016, 4.587, 19.436], [-5.818, 6.502, 19.301], [-0.061, 8.405, 19.121], [-3.911, 10.361, 19.189], [-0.049, 3.609, 21.845], [-3.932, 5.543, 21.86], [1.824, 7.475, 21.788], [-1.961, 9.374, 21.808], [-2.946, 2.666, 21.864], [-6.82, 4.533, 21.823], [-1.033, 6.48, 21.852], [-4.867, 8.467, 21.809], [-1.032, 1.702, 24.208], [-4.9, 3.597, 24.273], [0.879, 5.545, 24.244], [-2.931, 7.478, 24.217], [-2.003, 4.581, 24.482], [-5.829, 6.512, 24.248], [-0.059, 8.431, 24.395], [-3.939, 10.344, 24.41]]}}], "notes_on_the_results": {"notes": ["the chemical potentials given are in the middle of the range that the two crystals allow; the search could add or remove atoms at those, as if from a reservoir, and the interface energy includes what that gained; had the two crystals been their only source, with pure elements left over, the same cells would give about 1.3 J/m², or less if those elements reacted in turn", "in 1 of its 2 cells the two crystals have mixed, so the interface isn't abrupt: the barrier there is that of the mixed layer found, and not of the contact's own crystal and face, and the interface energy includes the heat of that reaction, as far as this thin cell and short search let it go"]}, "run_times": ["structure search with the learned potential PET-MAD, 2 runs (141 to 160 atoms): 654 to 939 s each on 16 vCPUs (AMD EPYC).", "r²SCAN relaxation in our DFT code, 2 runs (141 to 160 atoms): 71 to 114 s each on 16 vCPUs (AMD EPYC).", "r²SCAN single point in our DFT code (160 atoms): 529 s on 16 vCPUs (Intel Xeon).", "r²SCAN single point in our DFT code (141 atoms): 112 s on 16 vCPUs (AMD EPYC)."]}